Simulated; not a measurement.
{"formula": "CaY7", "space_group": "Fm-3m", "property": "orbital make-up of the electronic states", "method": {"name": "r²SCAN, with Löwdin's projections of the states", "program": "our DFT code", "known_error": "In our tests on 61 crystals, our DFT code and VASP agreed within 0.05 eV on a centre and 1 point on a share nine times in ten, but another choice of orbitals often changes a share by 10 to 60% of itself, and typically moves a centre by 0.1 eV, or by 0.3 for an early metal's d and 0.7 for a metal's p."}, "notes": ["Our DFT code projects the states on free atoms' orbitals, made orthogonal by Löwdin's method, and our own script averages over energy, so counts and shares are approximate.", "A shell's centre is the mean energy of the middle 80% of its filled states, over all its element's atoms, and its marks are the means around their 10% and 90% points. Its count includes its share of the bonds, so a formally empty shell has one too.", "Energies are from the Fermi level, and states are counted down to −17 eV. A shell may have gaps between its marks, so its centre is a mean and needn't be a level. Weight in a distant band can pull a mark far out, and the centre too.", "Densities of states are of both spins, and are converged to about 5%, except beside narrow peaks and in dips. Those at the Fermi level are averaged over about 0.1 eV, so beside a steep edge they take in its tail.", "The rest of the states lies in shells that aren't named, such as most elements' outer s, or in no orbital, as between the atoms. Most metals' empty p shells aren't projected on, so their neighbours' counts and shares take in part of that weight.", "The empty d shell of Ca is projected on for the shares, and not for the counts.", "The d shells of Ca and Y are wide enough to take in part of the neighbours' states, so their weight in the filled states and at the Fermi level can be too high.", "The remaining notes are on the crystal's structure and ground state.", "r²SCAN can give a metal moments that are too large, or that the real one lacks, and can choose the wrong order."], "caution": "The crystal's structure or ground state is in some doubt; see the notes after the results.", "values": {"filled_shells": {"Y 4d": {"electrons_per_atom": 2.1, "centre_eV": -0.91, "lower_mark_eV": -2.0, "upper_mark_eV": -0.2}}, "states_at_the_fermi_level_per_eV_per_atom": 1.0, "mean_states_per_eV_per_atom_in_ranges_from_the_fermi_level": {"−1.5 to 0 eV": 1.18, "−0.3 to 0 eV": 0.97, "0 to 0.3 eV": 1.23, "0 to 1.5 eV": 1.45}, "shares_at_the_fermi_level_percent": {"Y 4d": 82, "Ca 3d": 5, "the rest": 13}, "states_at_the_fermi_level_per_eV_per_atom_of_its_element": {"Ca 3d": 0.39, "Y 4d": 0.93}}, "structure": {"cell": {"a": 10.357}, "sites": [["Ca", "4a", 0, 0, 0], ["Y", "4b", 0.5, 0.5, 0.5], ["Y", "24d", 0, 0.25, 0.25]], "relaxed_in": "r²SCAN", "starting_structure": "a calculated one from the Alexandria database"}, "ground_state": {"method": "r²SCAN", "program": "our DFT code", "energy_above_hull_meV_per_atom": 97, "magnetic_order": "antiferromagnetic"}, "notes_on_the_results": {"notes": ["Within 1.5 eV of the Fermi level the density of states, per eV and atom and averaged over about 0.1 eV, is highest (1.79) at +1.45 eV. Within 1.5 eV of the Fermi level it is lowest (0.87) at −0.10 eV.", "The remaining notes are on the crystal's structure and ground state.", "In its magnetic order, a distortion strains the crystal by up to 1.1%, which is averaged out in the structure that is given."]}, "run_times": {"this_property": ["Our DFT code, r²SCAN single point with density of states, 2 runs (16 atoms, 6×6×6 k-mesh, 11×11×11 k-mesh for the density of states, spin-polarised): 69 to 89 s each on 16 vCPUs (AMD EPYC).", "Of these, the runs added for the analysis of the shells (methods run: r²SCAN) used 24 vCPU-minutes.", "Of these, the runs added for the analysis of the Fermi level (methods run: r²SCAN) used 18 vCPU-minutes.", "A calculation may also rest on runs that weren't added for it."]}}